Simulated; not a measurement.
{"step": "Al(N(CH3)2)Cl* → AlCl* + N(CH3)2*", "face": "NiAl(110)", "about": "Part of a network of reactions for the thermal atomic layer deposition of NiAl on itself. The slab was cut from the crystal at rev-vdW-DF2's lattice (a = 2.881 Å), and is 6.2 Å thick, with its lowest 50% of atoms held and Al and Ni outermost. In rev-vdW-DF2 it had the lowest surface energy of 8 endings of 5 low-index faces that aren't polar, each in its smallest cell, at chemical potentials midway between those of the film's equilibria with its two neighbouring solids. In rev-vdW-DF2's tests of this slab with Cl, CO and an adatom, a finer k-mesh than the energies' moved an energy of adsorption by up to 0.02 eV (1.2%), a wider cell (where the site was the same) by 0.01 eV (1.1%), and more held layers by 0.04 eV (2.9%), where the percentages are of those energies' mean size.", "method": "Plane-wave PAW DFT in our DFT code. rev-vdW-DF2 made the structures and vibrations, from starts that learned potentials proposed, and r²SCAN+rVV10, optB88-vdW and RPBE are single points on those structures. optB88-vdW is close kin to rev-vdW-DF2, so their agreement shows little, and RPBE has no dispersion, so it binds large fragments too weakly. A star marks what is adsorbed. Each fragment is alone in its cell on a clean face, where a film that grows is crowded and rough. Energies are electronic, with no zero-point energy unless they say so. The slab is Al32Ni32, with its lowest 32 atoms held, in a cell of 0.94 nm² by 22.5 Å, with a dipole correction. Its k-mesh is 2×2 shifted for structures and 3×3 for energies, which are extrapolated from a Gaussian smearing of 0.2 eV. Each energy had a search for lower electronic states. rev-vdW-DF2's also tested for a magnet, and the other methods have spin only where it found one. Wavenumbers are with the slab held still, so by the reduced mass the stretch of a bond to one of its atoms is too low, by up to about half where that atom is much the lighter. Reactants and products are each at their lowest found, and apart, from runs that aren't among those timed here. Atoms count as bonded within 1.22 times the sum of their covalent radii plus 0.1 Å, and hollows of different stacking aren't told apart.", "search": "The learned potential PET-MAD began 18 scans and 40 guesses with the bonds half made, and refined the lowest, which it also tried at 24 other places. Another learned potential climbed from 32 copies of the lowest tops. DFT tried 2 of the lowest paths, and a lower one may exist. Moves between sites and conformers are taken to be faster than the step. One calculator jumped between all these structures, which is the likely cause of any warning on its trajectory's energy.", "known_errors": ["Against 15 barriers of small molecules on Ru, Rh, Ir and NiAl, derived from measurements (three are those of functionals that match molecular beams, one of them RPBE), the mean absolute error was 0.41 eV (46% of the mean size) in rev-vdW-DF2, 0.50 (55%) in r²SCAN+rVV10, 0.35 (39%) in optB88-vdW and 0.16 (18%) in RPBE. On average rev-vdW-DF2 put the 7 from the gas 0.56 eV (77%) too low, the 5 splittings on the surface 0.29 eV (31%) too low and the 3 recombinations 0.28 eV (22%) too high. In rev-vdW-DF2, 29 differences between them of over 0.2 eV (0.87 on average) were 58% off, and 86% had the right sign. So rev-vdW-DF2 missed our pass mark (0.2 eV and 25%, with differences under 50% off and 85% right in sign). RPBE met it. Trends between faces are barely tested. No measured case had a halogen, a precursor or a large ligand, or was on Mo or a silicide.", "In all 26 whole reactions that were checked against tabulated enthalpies (of metal halides, carbonyls and RuO₄), all four methods put the way from the gaseous precursor to the film too far uphill, by a mean 1.6 to 1.9 eV a molecule (47% to 57% of the mean size). Their spread doesn't show this error, and how it's shared among the steps is unknown.", "A random 162 steps were searched again on PET-MAD alone, about three times as hard and from another seed. In rev-vdW-DF2 its top was over 0.1 eV lower (about 14% of a typical barrier) in 24, and that much higher in 11. Only 10 of the lower ones were converged saddles that lead to the products, and those were at most 0.5 eV lower.", "As a test of the program alone, VASP made r²SCAN+rVV10 single points on the same structures for 1099 steps of smaller fragments without spin. Its barriers differed from our DFT code's by a mean 0.004 eV (0.6% of their mean size), and by at most 0.03."], "outcome": "The top is a saddle that was converged on DFT's forces, with a negative curvature along its mode. DFT relaxations from its two sides gave the structures before and after it. Those could stop at 0.05 eV/Å, so either may be a shelf and no true minimum.", "top_above_the_reactants_eV": {"rev-vdW-DF2": 1.05, "r²SCAN+rVV10": 1.13, "optB88-vdW": 1.05, "RPBE": 0.98, "range": "0.15 eV, 14% of their mean size (0.08 eV without RPBE)"}, "reaction_energy_eV": {"rev-vdW-DF2": 0.89, "r²SCAN+rVV10": 0.95, "optB88-vdW": 0.9, "RPBE": 0.88, "range": "0.07 eV, 8% of their mean size (0.06 eV without RPBE)", "signs": "agree"}, "rates": {"about": "By transition-state theory, at kT/h over the highest in free energy of the top and the two sides, with no tunnelling, diffusion or count of equivalent paths. Where two fragments meet, a constant is per site, and is to be multiplied by both coverages. The adsorbate's atoms vibrate harmonically on a rigid slab, with imaginary modes and those under 50 cm⁻¹ raised to that, which understates the entropy of what is loosely bound.", "°C": [200, 300, 400], "forward": {"rev-vdW-DF2_zero_point_change_to_the_top_eV": -0.05, "rev-vdW-DF2_prefactor_over_the_top_at_300_°C_per_s": "1.2e+13", "log10_rate_constant_per_s": {"rev-vdW-DF2": [2.4, 4.3, 5.7], "r²SCAN+rVV10": [1.6, 3.6, 5.1], "optB88-vdW": [2.4, 4.3, 5.7], "RPBE": [3.1, 4.9, 6.2], "range": [1.5, 1.3, 1.1], "range_without_RPBE": [0.8, 0.7, 0.6]}}, "backward": {"rev-vdW-DF2_zero_point_change_to_the_top_eV": -0.02, "rev-vdW-DF2_prefactor_over_the_top_at_300_°C_per_s": "6.8e+12", "log10_rate_constant_per_s": {"rev-vdW-DF2": [11.3, 11.6, 11.8], "r²SCAN+rVV10": [11.1, 11.4, 11.6], "optB88-vdW": [11.4, 11.7, 11.9], "RPBE": [11.9, 12.1, 12.2], "range": [0.8, 0.7, 0.6], "range_without_RPBE": [0.3, 0.3, 0.3]}}}, "in_rev-vdW-DF2": {"apart": {"Al(N(CH3)2)Cl*": "Al to 2 Al and 2 Ni; N to 1 Al", "AlCl*": "Al to 2 Al and 2 Ni", "N(CH3)2*": "N to 2 Al"}, "along_the_path": {"before": {"eV_against_the_top_on_the_structures_mesh": -1.07, "parting_Al1–N6_Å": 1.93, "bonded": "Al to 2 Al and 2 Ni; N to 1 Al"}, "top": {"eV_against_the_top_on_the_structures_mesh": 0.0, "parting_Al1–N6_Å": 3.99, "bonded": "Al to 2 Al and 2 Ni; N to 1 Al"}, "after": {"eV_against_the_top_on_the_structures_mesh": -0.18, "parting_Al1–N6_Å": 4.62, "bonded": "Al to 2 Al and 2 Ni; N to 1 Al and 1 Ni"}}, "at_the_top": {"bonds_to_the_slab_Å": {"Al1–Ni(s)": [2.33, 2.35], "Al1–Al(s)": [2.78, 2.79], "N6–Al(s)": [1.86]}, "own_bonds_Å": {"C2–N6": 1.46, "N6–C7": 1.45, "Al1–Cl11": 2.11}, "bader_charge_e": -0.01, "bader_charges_e": {"Al1": 1.45, "C2": 0.32, "N6": -1.31, "C7": 0.33, "Cl11": -0.81}, "work_function_eV": {"clean": 4.89, "with_it": 4.79}, "d_band_centre_of_the_bonded_atoms_when_clean_eV": -1.53, "largest_move_of_a_slab_atom_Å": 0.29, "wavenumbers_cm-1": "15i 44 52 74 102 149 156 162 185 220 236 254 312 493 546 928 1028 1058 1100 1136 1214 1379 1397 1400 1415 1428 1447 2855 2862 2903 2911 2928 2945", "structure_Å": "Al1 0.00 0.00 1.74; C2 -0.97 -4.19 2.92; H3 -0.91 -5.16 3.45; H4 -1.91 -4.17 2.34; H5 -1.04 -3.39 3.69; N6 0.18 -3.98 2.06; C7 1.40 -3.96 2.84; H8 1.36 -3.18 3.62; H9 1.58 -4.93 3.34; H10 2.27 -3.75 2.19; Cl11 0.04 -0.13 3.85; Al(s) -1.72 1.27 -0.04; Al(s) 1.77 -1.17 -0.06; Ni(s) 0.84 1.20 -0.11; Ni(s) -0.81 -1.10 -0.15; Al(s) 0.02 -3.44 0.28"}}, "run_times": ["a search for a fragment's poses with the learned potential PET-MAD (75 atoms): 423 s on 16 vCPUs (AMD EPYC).", "a search for a step's saddles with the learned potential PET-MAD (75 atoms): 802 s on 16 vCPUs (Intel Xeon).", "rev-vdW-DF2 search for a saddle and its ends in our DFT code, with the learned potential PET-MAD choosing the steps (75 atoms): 476 s on 16 vCPUs (AMD EPYC).", "rev-vdW-DF2 relaxation of a slab in our DFT code (64 atoms): 23 s on 16 vCPUs (AMD EPYC).", "rev-vdW-DF2 single point on a slab in our DFT code, with a search for lower electronic states, 3 runs (64 to 75 atoms): 11 to 156 s each on 16 vCPUs (AMD EPYC).", "r²SCAN+rVV10 single point on a slab in our DFT code, with a search for lower electronic states, 2 runs (64 to 75 atoms): 71 to 81 s each on 16 vCPUs (AMD EPYC).", "optB88-vdW single point on a slab in our DFT code, with a search for lower electronic states, 2 runs (64 to 75 atoms): 18 to 33 s each on 16 vCPUs (AMD EPYC).", "RPBE single point on a slab in our DFT code, with a search for lower electronic states, 2 runs (64 to 75 atoms): 17 to 25 s each on 16 vCPUs (AMD EPYC).", "searches for saddles and their ends with a learned potential, and not DFT (75 atoms): 16 s on one shared H100.", "rev-vdW-DF2 force constants of an adsorbate by finite differences in our DFT code, 2 runs (75 atoms): 481 to 595 s each on 16 vCPUs (Intel Xeon)."]}